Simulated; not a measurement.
{"formula": "AgCu3V4O12", "space_group": "Im-3", "property": "a calculation that gave no result", "of": {"calculation": "a calculation of masses in HSE06", "settings": {"carriers": "both"}}, "method": {"name": "a calculation of masses in HSE06, for the crystal as relaxed in r²SCAN", "program": "dft"}, "notes": ["The remaining notes are on the crystal's structure and ground state.", "The measured crystal that matches it was made under high pressure, and may be only metastable at normal pressure.", "r²SCAN binds monovalent Cu in oxides too weakly against divalent Cu and the metal, by about 0.1 eV for each Cu atom in our test against measurement. So it makes Cu₂O unstable against CuO and Cu, though the real one is stable.", "Without a U, r²SCAN can turn an insulating oxide or halide with moments into a metal.", "r²SCAN can give a metal moments that are too large, or that the real one lacks, and can choose the wrong order."], "structure": {"cell": {"a": 7.252}, "sites": [["Ag", "2a", 0, 0, 0], ["Cu", "6b", 0, 0.5, 0.5], ["V", "8c", 0.25, 0.25, 0.25], ["O", "24g", 0, 0.1875, 0.3053]], "relaxed_in": "r²SCAN", "starting_structure": "a measured one from the Crystallography Open Database"}, "ground_state": {"method": "r²SCAN", "program": "dft", "energy_above_hull_meV_per_atom": 63, "magnetic_order": "ferrimagnetic"}, "notes_on_the_results": {"notes": ["It was stopped before it finished."]}, "run_times": {"this_calculation": ["HSE06 single point with band energies, 388 runs (20 atoms, 5×5×5 k-mesh, spin-polarised): from 8.1 min (bands at 7 k-points) to 24 min (bands at 8 k-points) on 16 vCPUs, summing to 78 h."]}}